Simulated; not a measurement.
{"formula": "ScAgIn", "space_group": "P6_3/mmc", "property": "relaxed structure and formation energy", "method": {"name": "r²SCAN", "program": "dft", "known_error": "On alloys and other crystals with few anions or none in our tests, it missed measured formation enthalpies by 0.05 eV per atom and volumes by 1.5% on average. Its competing phases and elements may have used any of our builds. Put on one zero, their energies agreed within 0.13 meV per atom in nine of ten, but about one magnetic run in fifty ended in another state."}, "notes": ["A learned potential took the relaxation's first steps, and DFT finished it. No distortion of lower symmetry was looked for, except any that an order of spins or orbitals brings, so the crystal may be unstable against one.", "The hull is built from a list of measured and predicted phases of these elements, in the same method. Most of those were relaxed by a learned potential and then loosely by DFT, which in a few left the potential's cell as it was.", "In our tests the cohesive energies of 22 transition metals missed by 0.4 eV per atom on average, and a compound carries its elements' errors in proportion.", "The states at the Fermi level are averaged over about 0.1 eV.", "The formation energy is relative to hcp Sc (ferromagnetic in r²SCAN, unlike the real metal; the moments lower that metal by about 40 meV per Sc atom), fcc Ag and tetragonal In."], "caution": "Some of these results are doubtful; see the notes after them.", "values": {"formation_energy_eV_per_atom": -0.386, "energy_above_hull_meV_per_atom": 24, "cohesive_energy_eV_per_atom": 3.48, "band_gap_eV": 0.0, "states_at_fermi_level_per_eV_per_atom": 0.6, "unenhanced_sommerfeld_coefficient_mJ_per_K2_per_mol_of_atoms": 1.41, "density_g_per_cm3": 7.16, "volume_Å3_per_atom": 20.68, "magnetic_order": "ferromagnetic", "kind_of_order_is_decided_in_this_method": true, "net_moment_μB_per_formula_unit": 0.4, "dimensions_of_bonding": 3, "is_polar": false, "nearest_neighbours_Å": {"Ag–In": 2.74, "Sc–Ag": 3.17}, "neighbours": {"Sc": "6 Ag at 3.17 Å, 6 In at 3.17 Å and 2 Sc at 3.18 Å", "Ag": "5 In (3 at 2.74 and 2 at 3.18 Å) and 6 Sc at 3.17 Å", "In": "5 Ag (3 at 2.74 and 2 at 3.18 Å) and 6 Sc at 3.17 Å"}, "lowest_mixture_of_other_formulas": [{"formula": "ScAg2In", "space_group": "Fm-3m", "share_of_atoms": 0.667, "formation_energy_eV_per_atom": -0.337, "structure_is_from": "the Materials Project"}, {"formula": "ScIn", "space_group": "P4/mmm", "share_of_atoms": 0.333, "formation_energy_eV_per_atom": -0.556, "structure_is_from": "the Materials Project"}], "energy_above_that_mixture_meV_per_atom": 24}, "structure": {"cell": {"a": 4.742, "c": 6.37}, "sites": [["Sc", "2a", 0, 0, 0], ["Ag", "2c", "1/3", "2/3", 0.25], ["In", "2d", "1/3", "2/3", 0.75]], "relaxed_in": "r²SCAN", "before_relaxation": {"source": "a calculated one, made by putting other elements into a structure from the Materials Project or the Crystallography Open Database and relaxing it with the learned potential PET-OMat", "space_group": "P6_3/mmc", "cell": {"a": 4.79, "c": 6.357}, "sites": [["Sc", "2a", 0, 0, 0], ["Ag", "2c", "1/3", "2/3", 0.25], ["In", "2d", "1/3", "2/3", 0.75]]}}, "notes_on_the_results": {"notes": ["Another structure of this formula, one from OQMD in space group P-62m, lies 15 meV per atom below the crystal. That structure has a formation energy of −0.401 eV per atom and 20.6 Å³ per atom, and is listed with 9 atoms in its primitive cell. On its own mesh of k-points, that structure's gap is zero in r²SCAN.", "DFT often gives a metal weak moments that the real one lacks, so this one's may not be real."]}, "run_times": {"relaxation_and_ground_state": ["The learned potential PET-MAD, first guess at the structure, which DFT may not use (6 atoms): 13 s on 4 vCPUs (AMD EPYC).", "r²SCAN single point, 10 runs: from 4 s (6 atoms, 384 k-points, light settings) to 55 s (12 atoms, 192 k-points, spin-polarised, light settings) on 4 vCPUs, summing to 3.9 min.", "r²SCAN single point (12 atoms, 192 k-points, spin-polarised, light settings): 15 s on 16 vCPUs (AMD EPYC 9R45).", "r²SCAN relaxation, 4 runs (spin-polarised): from 18 s (6 atoms, 864 k-points, 4 steps) to 85 s (12 atoms, 192 k-points, 3 steps) on 4 vCPUs, summing to 3.5 min.", "r²SCAN relaxation (12 atoms, 192 k-points, spin-polarised, 5 steps): 4 s on one H100 GPU.", "r²SCAN relaxation (12 atoms, 432 k-points, spin-polarised, 4 steps): 31 s on 16 vCPUs (AMD EPYC).", "r²SCAN single point with band energies (6 atoms, 864 k-points, bands at 162 k-points, spin-polarised): 38 s on 4 vCPUs (AMD EPYC).", "Together these used 45 vCPU-minutes and 4 s of an H100."]}}